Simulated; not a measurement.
{"formula": "Nb2FeNiSn2", "space_group": "I-42d", "property": "lattice thermal conductivity", "of": {"temperature_K": 600}, "method": {"name": "the phonons' Boltzmann equation with three-phonon, four-phonon and isotope scattering, and wave-like tunnelling between branches, on forces from r²SCAN", "program": "The DFT code, phono3py 4.13 and FourPhonon 1.3, with our own scripts for the force constants", "known_error": "In our test of r²SCAN near 300 K on 44 crystals that are bonded in three dimensions, it lay typically 13% above single crystals' measured values and 50% above polycrystals', and one in ten was off by a factor of 2."}, "notes": ["The crystal is taken as perfectly ordered, and any mixing of its elements on one kind of site, as in a solid solution, would usually lower the conductivity, and greatly if their masses differ widely.", "The conductivity is a mean over directions, for the perfect lattice as it is at 0 K, whether or not that survives to this temperature.", "The force constants were fitted to the forces in 118 randomly displaced supercells, with Born charges found by perturbation theory with r²SCAN.", "The strongest bonds set the cubic forces' share, which says little of a loosely held atom.", "The carriers' medians are weighted by the heat that each mode carries, and that of the free path needn't be the product of the other two. These medians follow whichever modes still carry the heat, so more scattering can raise them.", "Branches are counted from the lowest at each wavevector.", "The phonons' mesh has 810 wavevectors, and a listed mode's share of the heat is that of all its equivalent wavevectors together. The modes nearest Γ also stand for the longer waves that the mesh misses, so their shares, and those of the lowest frequencies, depend on the mesh.", "Tunnelling between branches is in the conductivity, and is left out of the shares of the heat and of the medians.", "Wavevectors q are in the reciprocal axes of the conventional cell.", "The values leave out spin–orbit coupling.", "The remaining notes are on the crystal's structure and ground state.", "In an intermetallic compound, boride, carbide or silicide of a transition metal, the gap in r²SCAN can be too wide as well as too narrow."], "structure": {"cell": {"a": 5.955, "c": 11.897}, "sites": [["Nb", "8d", 0.2378, 0.25, 0.125], ["Fe", "4a", 0, 0, 0], ["Ni", "4b", 0, 0, 0.5], ["Sn", "8d", 0.745, 0.25, 0.125]], "relaxed_in": "r²SCAN", "starting_structure": "a calculated one from the Open Quantum Materials Database"}, "values": {"conductivity_W_per_m_K": 8.3, "conductivity_by_axis_W_per_m_K": {"a": 8.4, "b": 8.4, "c": 8.2}, "isotopically_pure_conductivity_W_per_m_K": 8.4, "conductivity_in_100_nm_grains_W_per_m_K": 6.1, "conductivity_by_axis_within_one_100_nm_grain_W_per_m_K": {"a": 6.2, "b": 6.2, "c": 5.9}, "frequency_below_which_heat_is_carried_in_100_nm_grains_cm-1": {"50%": 96, "90%": 187}, "percent_of_heat_by_the_lowest_three_branches_in_100_nm_grains": 54, "lattice_thermal_diffusivity_mm2_per_s": 3.6, "isochoric_heat_capacity_MJ_per_m3_K": 2.31, "heat_carriers": {"median_free_path_nm": 28, "median_speed_km_per_s": 2.9, "median_lifetime_ps": 7.8, "percent_of_heat_capacity_that_carries_half_the_heat": 2.2}, "frequency_below_which_heat_is_carried_cm-1": {"50%": 79, "90%": 180}, "percent_of_heat_by_frequency_cm-1": {"0 to 20": 6, "20 to 40": 12, "40 to 60": 17, "60 to 80": 16, "80 to 100": 13, "100 to 120": 11, "120 to 140": 8, "140 to 160": 6, "160 to 180": 3, "180 to 200": 6, "over 200": 4}, "percent_of_heat_by_branch": {"1": 21, "2": 22, "3": 20, "4": 2, "5": 2, "6": 4, "7 to 36": 27}, "modes_that_carry_the_most_heat": [{"branch": 3, "at": "q = (1/9, 0, 1/5)", "equivalent_wavevectors": 8, "frequency_cm-1": 47, "speed_km_per_s": 5.5, "lifetime_ps": 25, "percent_of_heat": 2.9}, {"branch": 3, "at": "q = (1/9, 0, 0)", "equivalent_wavevectors": 4, "frequency_cm-1": 37, "speed_km_per_s": 5.9, "lifetime_ps": 26, "percent_of_heat": 2.1}, {"branch": 1, "at": "q = (1/9, 0, 1/5)", "equivalent_wavevectors": 8, "frequency_cm-1": 25, "speed_km_per_s": 2.9, "lifetime_ps": 64, "percent_of_heat": 2.1}, {"branch": 3, "at": "q = (1/9, 1/9, 1/5)", "equivalent_wavevectors": 8, "frequency_cm-1": 57, "speed_km_per_s": 5.3, "lifetime_ps": 20, "percent_of_heat": 2.0}, {"branch": 2, "at": "q = (1/9, 0, 0)", "equivalent_wavevectors": 4, "frequency_cm-1": 18, "speed_km_per_s": 2.8, "lifetime_ps": 100, "percent_of_heat": 1.9}, {"branch": 1, "at": "q = (1/9, 0, 0)", "equivalent_wavevectors": 4, "frequency_cm-1": 18, "speed_km_per_s": 2.9, "lifetime_ps": 98, "percent_of_heat": 1.9}, {"branch": 3, "at": "q = (2/9, 1/9, 1/5)", "equivalent_wavevectors": 16, "frequency_cm-1": 83, "speed_km_per_s": 5.2, "lifetime_ps": 9.9, "percent_of_heat": 1.6}, {"branch": 3, "at": "q = (1/9, 1/9, 0)", "equivalent_wavevectors": 4, "frequency_cm-1": 49, "speed_km_per_s": 5.4, "lifetime_ps": 24, "percent_of_heat": 1.4}], "heat_capacity_weighted_anharmonic_linewidth_percent_of_frequency": 1.3, "cubic_forces_at_classical_thermal_displacements_percent_of_harmonic": 17, "four_phonon_percent_of_heat_carrying_phonons_scattering": 6, "tunnelling_percent_of_conductivity": 5}, "ground_state": {"method": "r²SCAN", "program": "dft", "energy_above_hull_meV_per_atom": 0, "magnetic_order": "none"}, "notes_on_the_results": {"notes": ["The conductivity would be 6% higher without four-phonon scattering, and 1% lower in the relaxation-time approximation.", "Our own correction for the longest sound waves, which phono3py's mesh samples poorly, gives 8% of the conductivity.", "The grains' walls are taken to scatter every phonon. The conductivity in grains includes 0.43 W/(m K) of tunnelling, which was calculated again with the walls' scattering added to the modes' widths. The values by axis within one grain include tunnelling.", "Tunnelling isn't calculated again for the mean values without four-phonon scattering and with one isotope of each element, but is held at 0.43 W/(m K).", "By the fitted force constants, the lowest optical mode at Γ is 96 cm⁻¹, moving the atoms mostly perpendicular to c, with 60% of its kinetic energy on Sn and 32% on Nb; and the lowest mode of the waves that double the cell, at the zone-boundary point q = (0, 0, 1), is 70 cm⁻¹, moving the atoms mostly perpendicular to c, with 51% of its kinetic energy on Sn and 32% on Nb. A mode can be low because its atoms are heavy, so these shares needn't show which atom is held most loosely.", "A separate calculation of its harmonic spectrum, by frozen waves, found no imaginary mode at its own wavevectors."]}, "run_times": {"this_property": ["Drawing of randomly displaced supercells: 1 s on 4 vCPUs (AMD EPYC).", "r²SCAN single point, 98 runs: from 13 s (48 atoms, 2×2×2 k-mesh) to 41 s (60 atoms, 16 k-points) on 16 vCPUs, summing to 35 min.", "r²SCAN single point, 24 runs (36 atoms): from 34 s (9 k-points) to 55 s (12 k-points) on 4 vCPUs (AMD EPYC), summing to 17 min.", "r²SCAN DFPT permittivity and Born charges with their ground state (12 atoms, 147 k-points, further k-points of its own for the field's response): 44 s on 16 vCPUs (AMD EPYC).", "phono3py and FourPhonon, phonon Boltzmann transport with three-phonon scattering and randomly sampled four-phonon processes, after a fit of force constants to given forces (12 atoms, 810 three-phonon q-points): 4.0 min on 16 vCPUs (AMD EPYC).", "Together these used 12 vCPU-hours."]}}